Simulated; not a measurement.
{"formula": "Mg3Sn", "space_group": "P6_3/mmc", "property": "plasma frequency and Fermi velocity", "method": {"name": "r²SCAN", "program": "The DFT code and BoltzTraP2 26.3.1", "known_error": "In our tests on 28 metals, its plasma frequencies missed the measured ones by 13% in the median and were mostly too high, most of all in the magnets Fe and FeSn, at 1.7 and 2.6 times the measured."}, "notes": ["BoltzTraP2 interpolated the bands from 624 irreducible k-points. The sums over the Fermi surface are at 300 K, without spin–orbit coupling. The plasma frequency is Drude's, unscreened. All electrons are taken to have one mean free path λ, which isn't calculated. Correlations that make electrons heavier are left out.", "The remaining notes are on the crystal's structure and ground state.", "A real form can lie above another if it is made at high pressure or temperature. DFT can also misrank two forms, as r²SCAN puts rutile above anatase, and hcp Co above bcc."], "caution": "The crystal's structure or ground state is in some doubt; see the notes after the results.", "values": {"plasma_frequency_eV": 6.11, "rms_fermi_velocity_1e5_m_per_s": 8.34, "resistivity_times_mean_free_path_1e-16_ohm_m2": 11.6, "lowest_plasma_frequency_eV": 5.8, "highest_plasma_frequency_eV": 6.67, "resistivity_times_mean_free_path_along_best_axis_1e-16_ohm_m2": 10.0, "resistivity_times_mean_free_path_along_worst_axis_1e-16_ohm_m2": 12.7}, "structure": {"cell": {"a": 6.28, "c": 5.194}, "sites": [["Mg", "6h", 0.8342, 0.6684, 0.25], ["Sn", "2c", "1/3", "2/3", 0.25]], "relaxed_in": "r²SCAN", "starting_structure": "a calculated one from the Materials Project"}, "ground_state": {"method": "r²SCAN", "program": "dft", "energy_above_hull_meV_per_atom": 83, "magnetic_order": "none"}, "notes_on_the_results": {"notes": ["The plasma frequency is 5.80 eV in the ab plane and 6.67 along c, with a root mean square of 6.11.", "The resistivity times λ is 12.7 × 10⁻¹⁶ Ω m² in the ab plane and 10.0 along c, with a harmonic mean of 11.6.", "The remaining notes are on the crystal's structure and ground state.", "Another structure of this formula, one from the Materials Project in space group Pm-3m, lies 32 meV per atom below the crystal."]}, "run_times": {"this_property": ["r²SCAN single point with band energies, 2 runs (8 atoms, 392 k-points): 11 s (bands at 50 k-points) and 20 s (bands at 112 k-points) on 4 vCPUs.", "r²SCAN single point with band energies, 5 runs (8 atoms, 392 k-points): from 9 s (bands at 320 k-points) to 13 s (bands at 624 k-points) on 16 vCPUs (AMD EPYC), summing to 53 s.", "BoltzTraP2, band interpolation and Boltzmann transport, 4 runs (8 atoms, 6 bands): from 15 s (50 irreducible k-points) to 18 s (624 irreducible k-points) on 4 vCPUs (AMD EPYC), summing to 66 s.", "Together these used 21 vCPU-minutes."]}}